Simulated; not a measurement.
{"formula": "Na2ZnSi3O8", "space_group": "P2_1", "property": "Bader charges", "method": {"name": "r²SCAN, with Bader's analysis of the density", "program": "our DFT code", "known_error": "In our tests on over 100 crystals, our DFT code's and VASP's mean charges of an element differed by 0.01 e in the median, and by about 0.3 e at most, in perchlorates, where our DFT code's match a calculation with all the electrons."}, "notes": ["Sites are numbered by element in the order of the structure's list, and are given only where an element's atoms differ by 0.05 e or more.", "A Bader charge is not an oxidation state: in a salt it's usually smaller, and in an alloy it also counts how the atoms share the space.", "Our own script averages the atoms' charges, and gives any maximum of the density on a bond between two like atoms of a non-metal or metalloid to those atoms.", "The remaining notes are on the crystal's structure and ground state.", "The gap in r²SCAN is typically 20 to 30% too narrow, by our tests."], "values": {"mean_charges_e": {"Na": 0.9, "Zn": 1.35, "Si": 3.33, "O": -1.64}, "charges_of_unlike_sites_e": {"O1": -1.7, "O2": -1.7, "O3": -1.69, "O4": -1.59, "O5": -1.58, "O6": -1.58, "O7": -1.58, "O8": -1.7}, "mean_basin_volumes_Å3": {"Na": 9.1, "Zn": 11.1, "Si": 2.8, "O": 17.4}}, "structure": {"cell": {"a": 6.39, "b": 8.585, "c": 6.645, "beta": 103.78}, "sites": [["Na", "2a", 0.0895, 0, 0.4703], ["Na", "2a", 0.3309, 0.4392, 0.2181], ["Zn", "2a", 0.4662, 0.6284, 0.6056], ["Si", "2a", 0.0898, 0.1351, 0.9877], ["Si", "2a", 0.2528, 0.8174, 0.8956], ["Si", "2a", 0.3512, 0.3004, 0.7329], ["O", "2a", 0.0788, 0.9603, 0.8857], ["O", "2a", 0.1311, 0.2592, 0.8143], ["O", "2a", 0.1579, 0.6646, 0.9921], ["O", "2a", 0.2499, 0.1509, 0.2082], ["O", "2a", 0.2852, 0.7932, 0.6677], ["O", "2a", 0.2918, 0.4407, 0.5695], ["O", "2a", 0.4348, 0.1433, 0.6493], ["O", "2a", 0.4785, 0.8652, 0.0553]], "relaxed_in": "r²SCAN", "starting_structure": "a measured one from the Crystallography Open Database"}, "ground_state": {"method": "r²SCAN", "program": "our DFT code", "energy_above_hull_meV_per_atom": 0, "magnetic_order": "none"}, "run_times": {"this_property": ["Our DFT code, r²SCAN single point with Bader charges (28 atoms, 120 k-points): 23 s on 16 vCPUs (AMD EPYC)."]}}